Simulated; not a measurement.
{"fragment": "Cu(cyclo[CCHCHCHCH])(P(CH3)3)", "formula": "CuPC8H13", "face": "Cu(111)", "about": "Part of a network of reactions for the thermal atomic layer deposition of Cu on itself. The slab was cut from the crystal at rev-vdW-DF2's lattice (a = 3.608 Å), and is 6.2 Å thick, with its lowest 50% of atoms held. In rev-vdW-DF2's tests of this slab with Cl, CO and an adatom, a finer k-mesh than the energies' moved an energy of adsorption by up to 0.02 eV (1.4%), a wider cell (where the site was the same) by 0.03 eV (2.2%), and more held layers by 0.04 eV (3.0%), where the percentages are of those energies' mean size.", "method": "Plane-wave PAW DFT. rev-vdW-DF2 made the structures and vibrations, from starts that learned potentials proposed, and r²SCAN+rVV10, optB88-vdW and RPBE are single points on those structures. optB88-vdW is close kin to rev-vdW-DF2, so their agreement shows little, and RPBE has no dispersion, so it binds large fragments too weakly. A star marks what is adsorbed. Each fragment is alone in its cell on a clean face, where a film that grows is crowded and rough. Energies are electronic, with no zero-point energy unless they say so. The slab is Cu100, with its lowest 50 atoms held, in a cell of 1.41 nm² by 25 Å, with a dipole correction. Its k-mesh is 2×2 shifted for structures and 3×3 shifted for energies, which are extrapolated from a Gaussian smearing of 0.2 eV. Each energy had a search for lower electronic states. rev-vdW-DF2's also tested for a magnet, and the other methods have spin only where it found one. Free molecules and solids were relaxed in rev-vdW-DF2 too, in cells and meshes of their own, and each method has one cutoff for them and the slab. Atoms count as bonded within 1.22 times the sum of their covalent radii plus 0.1 Å, and hollows of different stacking aren't told apart. Wavenumbers are with the slab held still, so by the reduced mass the stretch of a bond to one of its atoms is too low, by up to about half where that atom is much the lighter.", "search": "The learned potential PET-MAD relaxed 112 starts, which were made by docking it at random sites. It then tried 96 changes to the lowest. Another learned potential relaxed 144 more starts. DFT relaxed 4 of the proposed structures.", "known_errors": ["Against 9 binding energies of H, O and small molecules on Ru, Rh and Ir, derived from measurements, the mean absolute error was 0.33 eV (29% of the mean size) in rev-vdW-DF2, 0.49 (43%) in r²SCAN+rVV10, 0.33 (29%) in optB88-vdW and 0.29 (25%) in RPBE. In rev-vdW-DF2, all of them were too strong. RPBE's error is mostly that of NH₃ and two alkanes, which it binds too weakly or not at all. In rev-vdW-DF2, 7 differences between them of over 0.2 eV (0.61 on average) were 25% off, and 100% had the right sign. So rev-vdW-DF2 missed our pass mark (0.2 eV and 25%, with differences under 50% off and 85% right in sign). Trends between faces are barely tested. No measured case had a halogen, a precursor or a large ligand, or was on Mo or a compound.", "In all 26 whole reactions that were checked against tabulated enthalpies (of metal halides, carbonyls and RuO₄), all four methods put the way from the gaseous precursor to the film too far uphill, by a mean 1.6 to 1.9 eV a molecule (47% to 57% of the mean size). Their spread doesn't show this error, and how it's shared among the steps is unknown.", "A random 75 early fragments were searched again, about three times as hard and from another seed. In rev-vdW-DF2 that found a state over 0.1 eV lower (3% of a mean formation energy) in 6 of them, by at most 0.8 eV. The larger ones among them had had about 50 to 65 starts on PET-MAD, where later ones have 112."], "first_starts_that_became_something_else_on_PET-MAD": {"Cu(cyclo[CCHCHCHCH])* + P(CH3)3*": 2, "Cu(cyclo[C(P(CH3)3)CHCHCHCH])*": 1}, "formation_energy_eV": {"reaction": "Cu(solid) + 8 CH4(g) + PH3(g) → Cu(cyclo[CCHCHCHCH])(P(CH3)3)* + 11 H2(g)", "rev-vdW-DF2": 6.26, "r²SCAN+rVV10": 6.67, "optB88-vdW": 6.16, "RPBE": 9.0, "range": "2.84 eV, 40% of their mean size (0.51 eV without RPBE)", "signs": "agree"}, "in_rev-vdW-DF2": {"bonded": "Cu to 3 Cu; C to 1 Cu (×3)", "bonds_to_the_slab_Å": {"Cu1–Cu(s)": [2.47, 2.59, 2.66], "C15–Cu(s)": [2.07], "C16–Cu(s)": [2.19], "C22–Cu(s)": [2.19]}, "own_bonds_Å": {"Cu1–P6": 2.21, "C2–P6": 1.83, "P6–C7": 1.84, "P6–C11": 1.83, "Cu1–C15": 1.95, "C15–C16": 1.45, "C16–C18": 1.43, "C18–C20": 1.43, "C15–C22": 1.46, "C20–C22": 1.43}, "bader_charge_e": -0.17, "bader_charges_e": {"Cu1": 0.26, "C2": -0.55, "P6": 1.56, "C7": -0.52, "C11": -0.55, "C15": -0.33, "C16": -0.14, "C18": -0.1, "C20": -0.1, "C22": -0.14}, "work_function_eV": {"clean": 5.04, "with_it": 3.76}, "d_band_centre_of_the_bonded_atoms_when_clean_eV": -2.45, "largest_move_of_a_slab_atom_Å": 0.12, "wavenumbers_cm-1": "15 33 46 52 63 70 94 129 142 152 185 189 202 206 216 240 247 250 270 302 348 573 593 649 709 718 732 744 771 790 804 824 825 829 832 932 933 939 986 1001 1027 1079 1126 1245 1267 1268 1282 1289 1355 1365 1389 1395 1399 1405 1412 1421 2920 2925 2943 2997 3002 3023 3028 3029 3039 3064 3073 3107 3120", "poses_and_their_eV_above_it_on_the_structures_mesh": [["Cu to 3 Cu; C to 1 Cu (×3)", 0.0], ["Cu to 3 Cu; C to 1 Cu (×4)", 0.02]], "structure_Å": "Cu1 0.00 0.00 2.11; C2 3.11 0.26 3.59; H3 3.63 0.50 2.65; H4 3.08 -0.84 3.69; H5 3.67 0.69 4.44; P6 1.41 0.92 3.54; C7 0.81 0.63 5.26; H8 0.71 -0.45 5.43; H9 -0.18 1.09 5.38; H10 1.50 1.06 6.00; C11 1.65 2.73 3.51; H12 0.68 3.24 3.53; H13 2.17 3.01 2.58; H14 2.26 3.05 4.37; C15 -1.64 -1.05 1.98; C16 -1.75 -2.49 2.13; H17 -0.90 -3.16 2.29; C18 -3.11 -2.84 2.37; H19 -3.48 -3.82 2.66; C20 -3.88 -1.63 2.39; H21 -4.93 -1.56 2.68; C22 -2.99 -0.54 2.15; H23 -3.24 0.50 2.33; Cu(s) -1.08 -0.72 0.01; Cu(s) 1.48 -0.73 0.03; Cu(s) 0.20 1.50 0.01; Cu(s) -2.34 -3.03 0.09; Cu(s) -3.70 -0.68 0.08"}, "notes_on_the_results": {"doubts": ["It has a ring that lies on the slab, and holds its Cu by only one carbon, so it's well on the way to splitting."]}, "run_times": ["a search for a fragment's poses with the learned potential PET-MAD (123 atoms): 1,741 s on 16 vCPUs (AMD EPYC).", "relaxations with a learned potential, and not DFT (123 atoms): 47 s on one shared H100.", "rev-vdW-DF2 relaxation of a slab, 5 runs (100 to 123 atoms): 52 to 1,236 s each on 16 vCPUs (AMD EPYC, Intel Xeon).", "rev-vdW-DF2 single point on a slab, with a search for lower electronic states, 4 runs (100 to 123 atoms): 39 to 812 s each on 16 vCPUs (AMD EPYC, Intel Xeon).", "r²SCAN+rVV10 single point on a slab, with a search for lower electronic states, 2 runs (100 to 123 atoms): 264 to 311 s each on 16 vCPUs (AMD EPYC, Intel Xeon).", "optB88-vdW single point on a slab, with a search for lower electronic states, 2 runs (100 to 123 atoms): 194 to 242 s each on 16 vCPUs (Intel Xeon).", "RPBE single point on a slab, with a search for lower electronic states, 2 runs (100 to 123 atoms): 118 to 168 s each on 16 vCPUs (Intel Xeon).", "rev-vdW-DF2 force constants of an adsorbate by finite differences in the DFT code, 4 runs (123 atoms): 1,214 to 1,794 s each on 16 vCPUs (AMD EPYC, Intel Xeon)."]}